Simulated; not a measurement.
{"formula": "C16H12O5", "space_group": "P-1", "property": "band gap", "method": {"name": "HSE06, without phonons or spin–orbit coupling, but for the values that name the coupling", "program": "dft", "known_error": ""}, "notes": ["Coordinates of k are in the reciprocal axes of the conventional cell."], "structure": {"cell": {"a": 7.224, "b": 7.967, "c": 11.444, "alpha": 96.71, "beta": 93.18, "gamma": 117.13}, "sites": [["C", "2i", 0.0019, 0.2206, 0.4724], ["C", "2i", 0.1886, 0.1642, 0.2461], ["C", "2i", 0.1973, 0.1639, 0.1248], ["C", "2i", 0.2009, 0.3262, 0.3169], ["C", "2i", 0.223, 0.3216, 0.0745], ["C", "2i", 0.2237, 0.4851, 0.2661], ["C", "2i", 0.2435, 0.3112, 0.9462], ["C", "2i", 0.2358, 0.4871, 0.1436], ["C", "2i", 0.2622, 0.4742, 0.89], ["C", "2i", 0.2548, 0.6488, 0.0868], ["C", "2i", 0.275, 0.4665, 0.7687], ["C", "2i", 0.2722, 0.6371, 0.9577], ["C", "2i", 0.2997, 0.6202, 0.7141], ["C", "2i", 0.2996, 0.7923, 0.9023], ["C", "2i", 0.3128, 0.7835, 0.7815], ["C", "2i", 0.4403, 0.7835, 0.3796], ["H", "2i", 0.0735, 0.9229, 0.5795], ["H", "2i", 0.0955, 0.7089, 0.5374], ["H", "2i", 0.0273, 0.2116, 0.5653], ["H", "2i", 0.1891, 0.0405, 0.0695], ["H", "2i", 0.1899, 0.9234, 0.2435], ["H", "2i", 0.2664, 0.3382, 0.7194], ["H", "2i", 0.3105, 0.6123, 0.6195], ["H", "2i", 0.3105, 0.9201, 0.9531], ["H", "2i", 0.3338, 0.9059, 0.7407], ["H", "2i", 0.4252, 0.9086, 0.4159], ["H", "2i", 0.4679, 0.1841, 0.695], ["H", "2i", 0.5164, 0.7412, 0.4475], ["O", "2i", 0.1765, 0.0199, 0.2998], ["O", "2i", 0.204, 0.334, 0.4363], ["O", "2i", 0.251, 0.1744, 0.8892], ["O", "2i", 0.2314, 0.6348, 0.3402], ["O", "2i", 0.2536, 0.7929, 0.1395]], "relaxed_in": "r²SCAN+rVV10", "starting_structure": "a measured one from the Crystallography Open Database"}, "values": {"band_gap_eV": 2.37, "gap_type": "direct", "valence_top_at": "zone-boundary point k = (0, 0, 0.5)", "conduction_bottom_at": "zone-boundary point k = (0, 0, 0.5)", "least_direct_gap_eV": 2.37, "band_gap_with_spin_orbit_eV": 2.37}, "ground_state": {"method": "r²SCAN+rVV10", "program": "dft", "energy_above_hull_meV_per_atom": 257, "band_gap_eV": 1.69, "magnetic_order": "none"}, "notes_on_the_results": {"notes": ["Spin–orbit coupling doesn't change the gap in r²SCAN on this structure, and so is taken not to change HSE06's.", "The remaining notes are on the crystal's structure and ground state.", "Its volume ends 8% smaller than in the measured structure from which it began. The calculation leaves out thermal and zero-point expansion."]}, "run_times": {"this_property": ["HSE06 single point with band energies (66 atoms, 18 k-points, bands at 6 k-points): 48 s on 32 vCPUs (Intel Xeon).", "r²SCAN single point, 2 runs (66 atoms): 10 s (18 k-points) and 27 s (75 k-points) on 16 vCPUs (Intel Xeon).", "r²SCAN single point with band energies, 2 runs (66 atoms, 18 k-points): 9 s (bands at 15 k-points) and 29 s (bands at 87 k-points) on 16 vCPUs (Intel Xeon).", "r²SCAN+SOC single point with band energies (66 atoms, 18 k-points, with a search for the band edges over many further k-points): 33 s on 16 vCPUs (Intel Xeon).", "Together these used 54 vCPU-minutes.", "Of these, the runs added for a study of the band edges with spin–orbit coupling (methods run: r²SCAN, r²SCAN+SOC) used 29 vCPU-minutes.", "A calculation may also rest on runs that weren't added for it."]}}